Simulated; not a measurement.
{"formula": "NiGaO3", "space_group": "P-1", "property": "band gap and magnetic moments under pressure", "method": {"name": "r²SCAN+U (U = 2.4 eV on Ni), from cells of slightly less and more volume with the shape and atoms relaxed, at 0 K", "program": "dft", "known_error": "In our tests of r²SCAN on nine mostly stiff crystals without moments, the gap's dE/d ln V was on average 1.0 eV from the measured one and its dE/dP 7 meV per GPa, though a soft crystal's error per GPa can be many times that, and those tests say nothing of a magnet's slopes."}, "notes": ["The remaining notes are on the crystal's structure and ground state.", "In our tests on oxides, the gap in r²SCAN with a U missed measured ones by 0.5 eV on average, and was about as often too wide as too narrow.", "r²SCAN+U can choose the wrong magnetic order, or give one to a crystal that really has none."], "caution": "Some of these results are doubtful; see the notes after them.", "structure": {"cell": {"a": 4.871, "b": 4.927, "c": 5.187, "alpha": 62.45, "beta": 89.3, "gamma": 62.32}, "sites": [["Ni", "2i", 0.1546, 0.1928, 0.4626], ["Ga", "2i", 0.3578, 0.7831, 0.0734], ["O", "2i", 0.049, 0.0075, 0.2537], ["O", "2i", 0.2529, 0.2919, 0.7481], ["O", "2i", 0.4294, 0.3167, 0.2421]], "relaxed_in": "r²SCAN+U (U = 2.4 eV on Ni)", "starting_structure": "a calculated one from the Alexandria database"}, "values": {"gap_slope_with_pressure_meV_per_GPa": 6.2, "gap_slope_with_log_volume_eV": -1.3, "least_direct_gap_slope_with_log_volume_eV": -0.75, "log_moment_slope_with_log_volume": 1.44, "hydrostatic_bulk_modulus_GPa": 208}, "ground_state": {"method": "r²SCAN+U", "program": "dft", "energy_above_hull_meV_per_atom": 113, "band_gap_eV": 0.7, "magnetic_order": "antiferromagnetic"}, "notes_on_the_results": {"notes": ["With 2% less and more volume (steps of 0.02 in ln V), and the shape and atoms relaxed, in the same magnetic order, the pressure changes by +4.38 and −3.95 GPa, which is a bulk modulus of 208 GPa. Each 1% of volume changes a by 0.30%, b by 0.28% and c by 0.32%, and the angles too.", "The r²SCAN+U gap changes by +25 meV when squeezed and by −27 meV when stretched, so dE/d ln V is −1.30 eV and dE/dP is 6.2 meV per GPa.", "The least direct gap changes by +14 meV when squeezed and by −16 meV when stretched, so its dE/d ln V is −0.75 eV and its dE/dP is 3.6 meV per GPa.", "The integral of the spin density's size, which is 0.29 μB per atom, changes by −2.78% when squeezed and by +2.99% when stretched, so d ln m/d ln V is 1.44.", "A slope of under 1 eV in the volume is within the method's error, so even its sign is unsure."]}, "run_times": {"this_property": ["r²SCAN+U relaxation in a fixed cell, 9 runs (20 atoms, 224 k-points, spin-polarised): from 33 s (1 step) to 77 s (5 steps) on 16 vCPUs (AMD EPYC), summing to 8.2 min.", "r²SCAN+U single point with band energies, 3 runs (20 atoms, 224 k-points, spin-polarised): from 33 s to 44 s (both of those: bands at 92 k-points) on 16 vCPUs (AMD EPYC), summing to 2.0 min.", "Together these used 2.7 vCPU-hours."]}}